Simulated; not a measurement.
{"formula": "Ca2Cu4InSn3", "space_group": "P-4m2", "property": "Mössbauer parameters", "of": {"nucleus": "119Sn"}, "method": {"name": "r²SCAN", "program": "dft", "known_error": "In our tests its isomer shifts missed 27 measured ones by 0.12 mm/s on average, and its splittings were typically a quarter off, and too large for tin(II)."}, "notes": ["The parameters are for atoms at rest. Velocities are for the γ ray of 23.87 keV. The splitting has the sign of eQVzz, for the excited level's tabulated quadrupole moment Q of −132 mb (Stone, IAEA, INDC(NDS)-0833, 2021). A site's number counts its element's sites in the structure's order.", "The isomer shift is against CaSnO₃ or SnO₂, from the density at the nucleus by a straight line that is fitted to the measured shifts of 27 sites. How well it ranks similar crystals hasn't been tested.", "Spin–orbit coupling is left out, which can move the gradients at and beside In and Sn. In our tests it moved some heavy elements' by next to nothing, and Bi's in Bi₂Se₃ by over half."], "structure": {"cell": {"a": 4.388, "c": 10.818}, "sites": [["Ca", "2g", 0, 0.5, 0.2378], ["Cu", "1a", 0, 0, 0], ["Cu", "1b", 0.5, 0.5, 0], ["Cu", "2g", 0, 0.5, 0.6383], ["In", "1c", 0.5, 0.5, 0.5], ["Sn", "1d", 0, 0, 0.5], ["Sn", "2g", 0, 0.5, 0.8722]], "relaxed_in": "r²SCAN", "starting_structure": "a calculated one from the Alexandria database"}, "values": {"sites": {"Sn1": {"isomer_shift_mm_per_s": 1.85, "quadrupole_splitting_mm_per_s": 0.74, "Vzz_1e21_V_per_m2": -8.87, "asymmetry": 0, "Vzz_axis": "along c"}, "Sn2": {"isomer_shift_mm_per_s": 1.8, "quadrupole_splitting_mm_per_s": -0.06, "Vzz_1e21_V_per_m2": 0.74, "asymmetry": 0.35, "Vzz_axis": "along c (towards a neighbouring Cu)"}}, "mean_isomer_shift_mm_per_s": 1.81}, "ground_state": {"method": "r²SCAN", "program": "dft", "energy_above_hull_meV_per_atom": 28, "magnetic_order": "none"}, "notes_on_the_results": {"notes": ["At Sn2, a coarser mesh of k-points changes the quadrupole splitting by 0.01 mm/s.", "By Löwdin's projections, Sn1's valence shell holds 1.40 s and 3.05 p electrons, of which the p orbital along the axis of Vzz holds 1.17 electrons, and the two across it 0.94 each on average; Sn2's valence shell holds 1.50 s and 3.40 p electrons, of which the p orbital along the axis of Vzz holds 1.10 electrons, and the two across it 1.15 each on average. These counts move charge from anions to cations, so they compare only between sites with like neighbours, and to about 0.03 electron. In our tests such counts followed large changes of a gradient, but not always those of about 10%. In a few test crystals an s electron was worth about +3.6 mm/s of shift, and a p electron −0.4."]}, "run_times": {"this_property": ["r²SCAN single point with electric field gradients, 2 runs (10 atoms): 22 s (968 k-points) and 37 s (1,960 k-points) on 16 vCPUs (AMD EPYC).", "r²SCAN single point (10 atoms, 432 k-points): 36 s on 4 vCPUs (AMD EPYC).", "Together these used 18 vCPU-minutes."]}}